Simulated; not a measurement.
{"formula": "BaBi2F12", "space_group": "P-1", "property": "Seebeck coefficient against doping and temperature", "of": {"carriers": "holes"}, "method": {"name": "Boltzmann equation at a constant relaxation time, on r²SCAN's bands with spin–orbit coupling and without rVV10", "program": "The DFT code and BoltzTraP2 26.3.1", "known_error": "In our only tests with gaps over 1 eV in r²SCAN, on three oxides and TiCoSb, whose gaps reach 2.2 eV, it fell short of all 14 measured coefficients, typically by a third. Our checks add no k-points between the lines that a note describes, so a value can occasionally be off by several times what they show, above all where many bands cross near an edge, as in a supercell."}, "notes": ["Each mass is that of one parabolic band with as many holes and the same conductivity or Seebeck coefficient.", "The values without an axis are for grains of all orientations side by side. In so low a symmetry the axes are the conductivity's principal ones, which are found anew at each doping and temperature.", "While one sign of carrier conducts, the coefficient depends on how the relaxation time changes with energy, and not on its length. The second set of values has scattering in proportion to the density of states, which in doped crystals missed measurements by more, nearly always falling short, and sometimes had the wrong sign.", "Doping only moves the Fermi level in the static crystal's bands, which is crude at 10²¹ per cm³. Phonon drag and polarons are left out, and whether the crystal can be so doped or so heated isn't calculated.", "The remaining notes are on the crystal's structure and ground state.", "The gap of a halide in r²SCAN+rVV10 is typically 25 to 35% too narrow, by our tests."], "caution": "Some of these results are doubtful; see the notes after them.", "values": {"net_doping_per_cm3": [1e+18, 1e+19, 1e+20, 1e+21], "seebeck_coefficient_microvolt_per_K": {"300 K": [857, 659, 460, 262], "600 K": [914, 715, 517, 318], "900 K": [945, 747, 548, 350]}, "seebeck_coefficient_with_scattering_by_density_of_states_microvolt_per_K": {"300 K": [851, 652, 454, 255], "600 K": [910, 712, 513, 315], "900 K": [946, 748, 550, 352]}, "seebeck_coefficient_by_axis_microvolt_per_K": {"best conducting": {"300 K": [850, 651, 453, 254], "600 K": [898, 700, 502, 303], "900 K": [927, 729, 530, 332]}, "second": {"300 K": [859, 660, 462, 264], "600 K": [918, 720, 521, 323], "900 K": [950, 752, 554, 355]}, "third": {"300 K": [893, 695, 497, 301], "600 K": [960, 761, 563, 364], "900 K": [986, 787, 589, 390]}}, "conductivity_over_relaxation_time_1e18_per_ohm_m_s": {"300 K": [0.0011, 0.011, 0.11, 1.1], "600 K": [0.00075, 0.0075, 0.075, 0.74], "900 K": [0.00059, 0.0059, 0.059, 0.58]}, "conductivity_over_relaxation_time_by_axis_1e18_per_ohm_m_s": {"best conducting": {"300 K": [0.002, 0.02, 0.2, 1.9], "600 K": [0.0012, 0.012, 0.12, 1.2], "900 K": [0.00089, 0.0089, 0.089, 0.87]}, "second": {"300 K": [0.00099, 0.0099, 0.099, 0.95], "600 K": [0.0007, 0.007, 0.069, 0.68], "900 K": [0.00056, 0.0056, 0.056, 0.55]}, "third": {"300 K": [0.00034, 0.0034, 0.034, 0.34], "600 K": [0.00033, 0.0033, 0.033, 0.33], "900 K": [0.00032, 0.0032, 0.032, 0.32]}}, "fermi_level_below_the_valence_band_top_eV": {"300 K": [-0.21, -0.15, -0.1, -0.03], "600 K": [-0.47, -0.35, -0.23, -0.11], "900 K": [-0.74, -0.56, -0.38, -0.2]}, "conductivity_mass_in_electron_masses": {"300 K": [26, 26, 26, 27], "600 K": [37, 37, 38, 38], "900 K": [47, 48, 48, 48]}, "seebeck_mass_in_electron_masses": {"300 K": [17, 17, 17, 16], "600 K": [13, 13, 13, 13], "900 K": [11, 11, 11, 11]}, "highest_power_factor_over_relaxation_time_1e10_W_per_m_K2_s": {"300 K": 7.2, "600 K": 7.5, "900 K": 7.1}, "doping_at_that_power_factor_per_cm3": {"300 K": 1e+21, "600 K": 1e+21, "900 K": 1e+21}, "seebeck_coefficient_at_that_power_factor_microvolt_per_K": {"300 K": 262, "600 K": 318, "900 K": 350}, "gap_of_these_bands_eV": 3.47}, "structure": {"cell": {"a": 4.957, "b": 4.97, "c": 9.002, "alpha": 102.12, "beta": 91.42, "gamma": 97.22}, "sites": [["Ba", "1a", 0, 0, 0], ["Bi", "2i", 0.4047, 0.3083, 0.7122], ["F", "2i", 0.1116, 0.4605, 0.8519], ["F", "2i", 0.1667, 0.9466, 0.7056], ["F", "2i", 0.2351, 0.406, 0.5352], ["F", "2i", 0.2933, 0.8642, 0.3908], ["F", "2i", 0.3693, 0.3193, 0.2177], ["F", "2i", 0.4555, 0.7808, 0.0888]], "relaxed_in": "r²SCAN+rVV10", "starting_structure": "a guess, made by putting other elements into another crystal's structure, and relaxing or resizing it with learned potentials"}, "ground_state": {"method": "r²SCAN+rVV10", "program": "dft", "energy_above_hull_meV_per_atom": 0, "magnetic_order": "none"}, "notes_on_the_results": {"notes": ["The holes are so heavy that they may hop rather than move in bands, which the calculation assumes.", "The bands have a gap of 3.47 eV, against a gap of 3.44 eV without spin–orbit coupling.", "Within 0.3 eV of their top, the valence bands have maxima at the zone-boundary point k = (0, 0.5, 0) (one valley), at the zone-boundary point k = (0.5, 0, 0) (one valley), at the zone-boundary point k = (0, 0.5, −0.5) (one valley, 0.04 eV lower), at the zone-boundary point k = (0, 0.5, −0.5) (one valley, 0.06 eV lower) and further off at other points. Here k is in the reciprocal axes of the conventional cell. Valleys with a barrier of under 15 meV between them count as one. Where two bands cross, the interpolation can make the crossing look like a valley.", "The sums count the calculated bands' states within 1.2 eV of the band edges, with BoltzTraP2's limit on the Fermi function's argument (fd._FD_XMAX) set to 60. For the second set, our script finds the mean squared velocity at each energy in bins of 0.005 meV, on up to eight randomly shifted k-meshes.", "BoltzTraP2 interpolated the bands from 592 k-points that symmetry leaves distinct, and misses further points near the edges by about 1 meV. The crystal's lattice planes lie up to 8.8 Å apart, so each k-point near a band edge was put on a line of 12 across the zone, at right angles to those planes. As a check, the sums were repeated with lines of half as many, and with a Fourier series that is smoother from one line to the next, each time with other random shifts. That changes the given tables of Seebeck coefficients and conductivities by 4% or less, with a coefficient's size taken as at least 86 μV/K and at most 500.", "The highest power factor is sought among the dopings of 10¹⁷ to 10²¹ per cm³ that give the coefficient the carriers' own sign, and leave the Fermi level within 0.5 eV of the gap. At 300, 600 and 900 K it is still rising at one of those limits.", "The remaining notes are on the crystal's structure and ground state.", "Learned potentials relaxed some other structures of this formula and put them higher, and DFT didn't calculate them, so one may still be lower."]}, "run_times": {"this_property": ["r²SCAN single point (15 atoms, 48 k-points): 10 s on 4 vCPUs (AMD EPYC).", "r²SCAN single point (15 atoms, 192 k-points): 14 s on 16 vCPUs (AMD EPYC).", "r²SCAN single point with band energies, 2 runs (15 atoms, 48 k-points): 8 s (bands at 51 k-points) and 16 s (bands at 185 k-points) on 16 vCPUs (AMD EPYC).", "r²SCAN+SOC single point with band energies, 2 runs (15 atoms, 48 k-points, bands at 98 k-points): 37 to 39 s each on 16 vCPUs.", "r²SCAN+SOC single point with band energies, 2 runs (15 atoms, 48 k-points, bands at 219 k-points): 51 to 80 s each on 16 vCPUs (Intel Xeon).", "BoltzTraP2, band interpolation and Boltzmann transport, 3 runs (15 atoms, 23 bands): from 24 s (298 irreducible k-points) to 45 s (592 irreducible k-points) on 4 vCPUs (AMD EPYC), summing to 1.8 min.", "BoltzTraP2, band interpolation and search for valleys (15 atoms, 23 bands, 160 irreducible k-points): 3 s on 4 vCPUs (Intel Xeon).", "Together these used 73 vCPU-minutes."]}}